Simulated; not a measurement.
{"formula": "AlN", "space_group": "P6_3mc", "property": "point defect", "of": {"defect": "N on Al's site", "site": ["Al", "2a", 0, 0, 0]}, "method": {"name": "DD-RSH-CAM supercell at one k-point, with the atoms held where r²SCAN left them after a search in PBEsol, and corrected for its size", "program": "VASP 6.6.1, with our DFT code for the band gap and the permittivities, and pydefect 0.10.1 for the correction", "known_error": "This sort of defect wasn't checked systematically, but donors' levels deeper than 0.1 eV were 0.4 eV from measured ones on average, and anion vacancies' 0.2 eV."}, "notes": ["Each charge's spin was chosen at a k-point that splits degenerate levels, and in PBEsol unless another came close there, so a higher one may be the true one. Only the nearest neighbours are listed, so longer bonds may be left out.", "The remaining notes are on the crystal's structure and ground state.", "A crystal with this formula and space group has been made, but this one began from another, predicted structure, and needn't have the same arrangement of atoms.", "The gap in r²SCAN is typically 20 to 30% too narrow, by our tests."], "caution": "Some of these results are doubtful; see the notes after them.", "structure": {"cell": {"a": 3.097, "c": 10.034}, "sites": [["Al", "2a", 0, 0, 0], ["Al", "2b", "1/3", "2/3", 0.2489], ["N", "2a", 0, 0, 0.3105], ["N", "2b", "1/3", "2/3", 0.0605]], "relaxed_in": "r²SCAN", "starting_structure": "a calculated one from the Open Quantum Materials Database"}, "values": {"host_band_gap_eV": 6.33, "stable_charges": [2, 1, 0, -1, -2], "further_charges_may_be_stable": true, "transition_levels": [{"charges": "+2/+1", "above_valence_band_eV": 2.0, "below_conduction_band_eV": 4.33}, {"charges": "+1/0", "above_valence_band_eV": 2.9, "below_conduction_band_eV": 3.43}, {"charges": "0/-1", "above_valence_band_eV": 3.34, "below_conduction_band_eV": 2.99}, {"charges": "-1/-2", "above_valence_band_eV": 4.32, "below_conduction_band_eV": 2.01}]}, "ground_state": {"method": "r²SCAN", "program": "our DFT code", "energy_above_hull_meV_per_atom": 13, "magnetic_order": "none"}, "notes_on_the_results": {"notes": ["Charges from +2 to −2 were calculated, in a supercell of 96 atoms whose images lie 10.0 Å apart. There, at one mean-value k-point, away from Γ, VASP relaxed 23 defect structures with PBEsol, and then, with r²SCAN, the best at each charge that the defect held. A relaxation stops, often at its first step in the second functional, once it is predicted to gain under 4 meV more in the first or 8 meV in the second, and that gain is counted. One that runs out of steps may have up to 50 meV left. The size correction (after Kumagai and Oba) uses a static permittivity of 7.9 to 8.5 by axis. Of two sites it is on the one that is lowest at a charge of +2, by 0.05 eV in PBEsol. Its other charges were started only there, and on another site its levels may differ.", "VASP then ran DD-RSH-CAM on five of the defect's structures and on the perfect cell, with the atoms held. Those are the states that were stable in r²SCAN or might become so, and the hybrid hasn't tested any other charge. The valence-band top is the perfect cell's highest level, moved by r²SCAN's step from its k-point to the true top, and the gap of 6.3 eV is DD-RSH-CAM's by our DFT code. DD-RSH-CAM's share of exact exchange falls from 100% at short range to 24% at long range, which is the inverse of the crystal's electronic permittivity, and is half way between at 0.3 Å.", "As the Fermi level rises through the gap, the defect's charge seems to go from +2 to +1, then 0, then −1, then −2. (+2/+1) lies 2.00 eV above the valence-band top and 4.33 eV below the conduction-band bottom. (+1/0) lies 2.90 eV above the valence-band top and 3.43 eV below the conduction-band bottom. (0/−1) lies 3.34 eV above the valence-band top and 2.99 eV below the conduction-band bottom. (−1/−2) lies 4.32 eV above the valence-band top and 2.01 eV below the conduction-band bottom.", "Counting from the valence-band top, the study from r²SCAN's energies, in HSE06's gap of 5.3 eV, has (+2/+1) at 1.37 eV; (+1/0) at 2.34 eV; (0/−1) at 2.84 eV; (−1/−2) at 3.88 eV. That puts (+2/+1) 3.93 eV, (+1/0) 2.96 eV, (0/−1) 2.47 eV and (−1/−2) 1.43 eV below HSE06's conduction-band bottom.", "At a charge of +2, it has 4 N at 1.56 Å, where Al had 4 N at 1.89 Å. At a charge of +1, with one unpaired electron and 86% of the atoms' spin on two N, it has 3 N at 1.51 Å, where Al had 4 N at 1.89 Å (of which 1 N is now 2.40 Å away), and lies 0.3 Å off the site. At a charge of 0, it has 3 N at 1.56 Å, where Al had 4 N at 1.89 Å (of which 1 N is now 3.04 Å away), and lies 0.9 Å off the site. At a charge of −1, with one unpaired electron and 73% of the atoms' spin on one N, it has 2 N at 1.49 Å, where Al had 4 N at 1.89 Å (of which 2 N are now 2.51 to 3.08 Å away), and lies 1.0 Å off the site. At a charge of −2, with two unpaired electrons and 70% of the atoms' spin on one N, it has 1 N at 1.37 Å, where Al had 4 N at 1.89 Å (of which 3 N are now 2.48 to 3.12 Å away), and lies 1.2 Å off the site.", "At a charge of −2, DD-RSH-CAM leaves a force of 1.6 eV/Å, net of any in the perfect cell, on an atom, so that state might gain up to some tenths of an eV by relaxing.", "The study in r²SCAN has these doubts, which the hybrid hasn't tested. A separate search, for the crystal's doping limits, found this defect lower, with a formation energy at the valence-band top of 20.69 eV at a charge of −3, though perhaps on another site. So a stable charge or a level may be missing or wrong here.", "In r²SCAN another spin lay about as low at a charge of −2. The hybrid wasn't run with that spin, so such a charge may be more stable than it seems here.", "The remaining notes are on the crystal's structure and ground state.", "The crystal lies 13 meV per atom above another structure of this formula, a measured one (COD 9008860) in space group P6_3mc too but with its atoms arranged differently."]}, "run_times": {"this_property": ["Our DFT code, r²SCAN DFPT permittivity and Born charges with their ground state (8 atoms, 192 k-points, further k-points of its own for the field's response): 13 s on 4 vCPUs (AMD EPYC).", "Our DFT code, RPA@r²SCAN dielectric matrix at one q-point with its ground state (8 atoms, 9 k-points, 748 empty bands, 150 eV screening cutoff): 13 s on 4 vCPUs (AMD EPYC).", "Our DFT code, DD-RSH-CAM single point (8 atoms, 72 k-points): 6 s on 16 vCPUs (AMD EPYC).", "Our DFT code, r²SCAN single point (8 atoms, 192 k-points): 7 s on 4 vCPUs (AMD EPYC).", "Our DFT code, HSE06 single point (8 atoms, 72 k-points): 8 s on 16 vCPUs (AMD EPYC).", "Our DFT code, r²SCAN single point with band energies (8 atoms, 300 k-points, bands at 4 k-points): 7 s on 4 vCPUs (AMD EPYC).", "Our DFT code, r²SCAN DFPT Γ-point phonons, permittivity and Born charges with their ground state (8 atoms, 192 k-points, further k-points of its own for the field's response): 11 s on 16 vCPUs (AMD EPYC).", "pydefect, finite-size charge corrections, 27 runs: 2 to 3 s each on 4 vCPUs (AMD EPYC), summing to 63 s.", "Its runs, timed or not, include those on the perfect crystal, and the semilocal search for the defect's structures."]}}